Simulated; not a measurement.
{"formula": "Ba3Sr3Sb2N2", "space_group": "P6_3/mmc", "property": "point defect", "of": {"defect": "Pr on Sr's site"}, "method": {"name": "r²SCAN+rVV10 supercell at one k-point, searched from several starting structures in PBEsol, corrected for its size, and set against HSE06's band edges, with the 4f electrons of Pr held in the core, as many as Pr³⁺ has", "program": "VASP 6.6.1, with our DFT code for the band edges and the permittivity, and pydefect 0.10.1 for the correction", "known_error": "This sort of defect wasn't checked systematically, but donors' levels deeper than 0.1 eV were 0.4 eV from measured ones on average, and anion vacancies' 0.6 eV; any level at which the 4f shell of Pr gains or loses an electron is missing, and so is any charge that needs one; formation energies were 0.5 eV off for Schottky and Frenkel pairs, nearly all in halides, and a like calculation of neutral oxygen vacancies was 0.8 eV off."}, "notes": ["Charges from +1 to −1 were calculated, in a supercell of 60 atoms whose images lie 12.6 Å apart. There, at one mean-value k-point, away from Γ, VASP relaxed nine defect structures with PBEsol, and then, with r²SCAN+rVV10, the best at each charge that the defect held. A relaxation stops, often at its first step in the second functional, once it is predicted to gain under 4 meV more in the first or 8 meV in the second, and that gain is counted. One that runs out of steps may have up to 50 meV left. The size correction (after Kumagai and Oba) uses a static permittivity of 28 to 36 by axis.", "The remaining notes are on the crystal's structure and ground state.", "Without spin–orbit coupling, a narrow gap in r²SCAN+rVV10 of a compound of Sb, Te, Hg or Tl can be too wide as well as too narrow."], "caution": "Some of these results are doubtful; see the notes after them.", "structure": {"cell": {"a": 7.428, "c": 12.553}, "sites": [["Ba", "6h", 0.8277, 0.6554, 0.25], ["Sr", "6g", 0.5, 0, 0], ["Sb", "2a", 0, 0, 0], ["Sb", "2c", "1/3", "2/3", 0.25], ["N", "4f", "1/3", "2/3", 0.6147]], "relaxed_in": "r²SCAN+rVV10", "starting_structure": "a calculated one from the Materials Project"}, "values": {"host_band_gap_eV": 1.34, "stable_charges": [1, 0], "transition_levels": [{"charges": "+1/0", "above_valence_band_eV": 1.22, "below_conduction_band_eV": 0.12}], "formation_energy_with_fermi_level_at_valence_band_top_eV": {"+1": -0.23, "0": 0.99, "-1": 2.69}, "formation_energy_with_fermi_level_in_mid_gap_eV": 0.44, "growth_for_these_energies": {"favours_the_defect": "most", "chemical_potentials_from_elements_at_0_K_eV": {"Pr": -0.87, "Sr": -0.07}, "in_equilibrium_with": ["the phases into which the crystal would decompose, in its place", "solid Ba₃SbN from the Materials Project", "solid Sr₃SbN from the Materials Project", "solid Ba₅Sb₃ from the Materials Project", "solid Ba₁₃Sr₂ from Alexandria", "solid PrN from the Materials Project"]}, "unpaired_electrons_outside_4f_shells": {"+1": 0, "0": 1}}, "ground_state": {"method": "r²SCAN+rVV10", "program": "our DFT code", "energy_above_hull_meV_per_atom": 12, "magnetic_order": "none"}, "notes_on_the_results": {"notes": ["Aligned by the mean electrostatic potential, HSE06's valence-band top lies 0.32 eV below r²SCAN+rVV10's, and its conduction-band bottom 0.14 eV above r²SCAN+rVV10's, whose gap is 0.88 eV with the supercell's settings. These values leave out spin–orbit coupling, which narrows the ground state's gap by 0.06 eV. Unless it is said below, a deep level stays put while those edges move, so its depth changes by that edge's shift.", "No negative state was found to be stable in the gap (though the crossing (0/−1) lies only 0.35 eV inside the conduction band).", "At a charge of +1, it has 2 N at 2.41 Å and 1 Sb at 3.35 Å, where Sr had 2 N at 2.58 Å, and lies 0.4 Å off the site. At a charge of 0, with one unpaired electron and 38% of the atoms' spin on one Pr, it has 2 N at 2.41 to 2.46 Å, where Sr had 2 N at 2.58 Å, and lies 0.4 Å off the site.", "These energies put the crystal 12 meV per atom above its competing phases of other formulas, which is within the functional's error, so it is taken as level with them, which narrows the chemical potentials' range or fixes them.", "The 4f electrons of Pr are held in the core, so any band edge, level or trapping that they would bring is left out. At a charge of −1 the extra electrons spread widely from each of the search's usual starting structures that settled in PBEsol, whose conduction band lies too low. So two distorted starting structures were relaxed again at a k-point where that band lies 0.37 eV higher. None gave a settled structure with those electrons localised in the gap. A DX centre isn't ruled out.", "N₂ is taken as no richer than at 1000 K and 1 bar, and all else is at 0 K. With the Fermi level less than 0.23 eV above the valence-band top its energy is below zero, so it would form until it had pushed the Fermi level back.", "At a charge of −1, where it isn't stable, the last carriers may be the band's own, which only so small a cell holds near the defect. Only the nearest neighbours are listed, so longer bonds may be left out."]}, "run_times": {"this_property": ["Our DFT code, r²SCAN single point, 2 runs (20 atoms): 14 s (18 k-points) and 14 s (75 k-points) on 4 vCPUs (Intel Xeon 6975P-C).", "Our DFT code, r²SCAN single point with band energies, 2 runs (20 atoms, 75 k-points): 14 s (bands at 3 k-points) and 87 s (bands at 48 k-points) on 4 vCPUs (Intel Xeon).", "Our DFT code, HSE06 single point with band energies (20 atoms, 48 k-points, bands at 2 k-points): 4.2 min on 32 vCPUs (Intel Xeon).", "Our DFT code, r²SCAN single point with band energies (20 atoms, 48 k-points, bands at 4 k-points): 29 s on 4 vCPUs (Intel Xeon).", "Our DFT code, r²SCAN DFPT Γ-point phonons, permittivity and Born charges with their ground state (20 atoms, 75 k-points, further k-points of its own for the field's response): 6.2 min on 16 vCPUs (Intel Xeon).", "pydefect, finite-size charge corrections, 7 runs: 2 to 3 s each on 4 vCPUs (AMD EPYC), summing to 17 s.", "Its runs, timed or not, include those on the perfect crystal, and any on an element, but not those behind its hull of competing phases."]}}